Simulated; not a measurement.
{"material": "Cr on In₂AsP(110)", "family": "semiconductors under one contact", "design": {"semiconductor": "In2AsP", "face": "(110)", "contact": "Cr"}, "name": "Cr on In₂AsP(110)", "semiconductor": "In2AsP", "semiconductor_face": "(110)", "contact": "Cr", "contact_structure": "bcc", "contact_space_group": "Im-3m", "spin": "none, so any magnetic order is left out", "terminating_element": null, "segregated_element": null, "method": "Periodic cells of alternating semiconductor and contact, each with two interfaces and its own orientation of the contact, which takes the strain. The learned potential PET-MAD chose each cell's endings and arrangement. Our DFT code then relaxed all but the semiconductor's middle in r²SCAN (PAW, 480 eV). A barrier joins r²SCAN's Fermi level to the bulk's HSE06 band edges through the electrostatic potential in that middle, with spin–orbit coupling in the valence edge. It and the interface energy are means of the cell's two interfaces. The interface energy is against the bulk semiconductor and the strained contact, whose strain energy is the learned potential's, at the chemical potentials given, which are in the middle of any range that is left free, and against the pure element for any added atoms. That with no reservoir has each cell at the potentials that favour it least, of those that the two crystals allow with the difference between the two mixed elements held as given. A relaxation has settled once its forces are under 0.12 eV/Å and the next step promises under 0.03 eV, or once they are under 0.35 eV/Å and two steps have gained under 0.03 eV.", "check_against_measurements": {"summary": "The calculated electron barriers were compared with 84 published values, for cleanly laid metals and a few silicides on 16 semiconductors, and their difference between two semiconductors under one contact was 0.42 eV off (root mean square), or 0.38 eV without two partly finished cases. Diamond, SiC, GaN and ZnO were then set aside, as their barriers had been 0.6 to 1.2 eV off in separate checks of changing the contact, and on the other eleven it was 0.30 eV off, against 0.58 eV for predicting none, with barriers that were 0.16 eV too low on average, and nearly 0.4 eV on ZnS, ZnTe and CdTe. The difference between two contacts on one III–V crystal was worse than predicting none, and so was that between two nitrides or other such compounds on Si or Ge. On Ge, counting a later comparison, six of the seven contacts that were calculated under 0.35 eV measure 0.49 to 0.60. The ordered alloys, InAs, GaSb, AlSb, AlP, BP, BAs, BeTe, CdSe, the polar faces of CdS, compound contacts on any of these but Si and Ge, hole barriers, interface energies and the effect of changing the face are unchecked.", "properties": {"electron barrier": {"bar": "missed, with an error in a change of 0.42 eV, against a bar of 0.40 and 1.50 for predicting no change, once two partly finished cases are counted", "least_change_taken_as_resolved": "0.45 eV"}}, "failed": {"a barrier's change between two contacts on one III–V crystal": "an error in a change of 0.22 eV, against a bar of 0.40 and 0.17 for predicting no change", "a barrier's change between two nitrides or other such compounds on Si or Ge": "an error in a change of 0.36 eV, against a bar of 0.40 and 0.26 for predicting no change"}}, "notes": ["arsenic's chemical potential is against its layers as r²SCAN relaxed them, which lie much further apart than in grey arsenic", "every interface is clean and at 0 K; the search lets the outer 3 to 4 Å of each crystal mix, which for a reactive metal can take up most or all of the contact, as that may be only 11 Å thick", "the search is short and can miss the lowest arrangement, and the barriers have no image lowering or band bending", "the k-mesh is shifted to leave out the zone's centre, so states at a band's very edge aren't sampled; a negative barrier means that the Fermi level lies in the band, and its size is rough", "VASP supplied the band edges' small steps from the k-mesh to the true extrema, and the spin–orbit shift", "the two mixed elements' chemical potentials differ as the energies of formation of InAs and InP do, or as nearly as the contact allows", "In₂AsP is an ordered crystal, which stands for the alloy with equal parts"], "caution": "Some of these results are doubtful; see the notes after them.", "electron_barrier_eV": -0.15, "hole_barrier_eV": 0.9, "hse06_band_gap_eV": 0.75, "interface_energy_J_per_m2": 1.23, "interface_energy_with_no_reservoir_J_per_m2": 1.5, "values_are": "means over the cells", "cells_without_a_result": 0, "barrier_standard_error_eV": 0.12, "barrier_standard_error_is": "from the difference between a cell's two interfaces", "chemical_potentials_against_the_elements_eV": {"In": -0.37, "As": -0.39, "P": -0.37, "Cr": 0.0}, "cells": [{"contact_face": "(110)", "contact_strains_percent": [0.1, -0.0], "area_angstrom2": 51.0, "formula": "As13Cr59In21P12", "electron_barrier_eV": -0.32, "hole_barrier_eV": 1.07, "interface_energy_J_per_m2": 1.33, "depth_of_the_deepest_atom_whose_bonding_differs_from_the_bulks_angstrom": 4.0, "k_mesh": [4, 4, 1], "largest_force_eV_per_angstrom": 0.11, "relaxation_settled": true, "thickest_mixed_layer_angstrom": 0.5, "contact_atoms": 59, "contact_atoms_over_3.6_angstrom_from_the_semiconductors": 33, "structure_from_the_learned_potential": {"lattice_angstrom": [[4.248, 6.001, 0.0], [-4.248, 6.001, 0.0], [-3.033, -0.807, 36.237]], "species": ["Cr", "Cr", "Cr", "Cr", "Cr", "Cr", "Cr", "Cr", "Cr", "P", "P", "Cr", "Cr", "Cr", "Cr", "Cr", "Cr", "In", "As", "As", "As", "In", "In", "In", "In", "P", "P", "As", "As", "In", "In", "In", "P", "In", "P", "As", "As", "In", "In", "In", "P", "In", "P", "As", "As", "In", "In", "In", "P", "In", "P", "In", "As", "As", "In", "In", "In", "As", "As", "P", "Cr", "Cr", "Cr", "Cr", "Cr", "Cr", "Cr", "Cr", "P", "Cr", "Cr", "Cr", "Cr", "Cr", "Cr", "Cr", "Cr", "Cr", "Cr", "Cr", "Cr", "Cr", "Cr", "Cr", "Cr", "Cr", "Cr", "Cr", "Cr", "Cr", "Cr", "Cr", "Cr", "Cr", "Cr", "Cr", "Cr", "Cr", "Cr", "Cr", "Cr", "Cr", "Cr", "Cr", "Cr"], "cartesian_positions_angstrom": [[-1.803, 9.108, -14.224], [-0.313, 11.111, -14.172], [-3.127, 7.075, -14.153], [1.117, 9.079, -14.113], [-1.732, 5.094, -14.134], [-0.324, 7.084, -14.103], [1.112, 5.134, -14.098], [-0.323, 3.064, -14.096], [2.512, 7.088, -14.074], [-0.492, 9.163, -12.421], [-0.186, 1.176, -12.216], [-0.319, 4.977, -12.158], [-1.827, 7.068, -12.125], [-3.228, 5.068, -12.125], [1.215, 3.114, -12.108], [-1.581, 3.218, -12.067], [2.675, 5.104, -12.038], [1.007, 7.161, -11.59], [-1.699, 5.229, -10.196], [1.106, 4.685, -10.089], [-0.272, 10.751, -9.8], [-1.804, 8.33, -9.655], [1.726, 8.768, -9.425], [0.042, 5.886, -7.546], [-0.004, 0.049, -7.465], [-2.072, 7.396, -7.331], [2.096, 7.451, -7.324], [0.0, 10.502, -5.309], [0.0, 4.501, -5.309], [-2.124, 8.954, -5.309], [2.124, 8.954, -5.309], [0.0, 0.047, -3.186], [-2.124, 7.501, -3.186], [0.0, 6.048, -3.186], [2.124, 7.501, -3.186], [0.0, 10.502, -1.062], [0.0, 4.501, -1.062], [-2.124, 8.954, -1.062], [2.124, 8.954, -1.062], [0.0, 0.047, 1.062], [-2.124, 7.501, 1.062], [0.0, 6.048, 1.062], [2.124, 7.501, 1.062], [0.0, 10.502, 3.186], [0.0, 4.501, 3.186], [-2.124, 8.954, 3.186], [2.124, 8.954, 3.186], [0.0, 0.047, 5.309], [-2.124, 7.501, 5.309], [0.0, 6.048, 5.309], [2.124, 7.501, 5.309], [2.116, 3.031, 7.301], [0.08, 10.406, 7.314], [-0.101, 4.415, 7.352], [2.086, 8.672, 7.694], [0.569, 5.274, 9.682], [-0.333, 11.204, 9.708], [-1.994, 8.671, 10.057], [-0.494, 2.168, 10.193], [0.931, 8.204, 10.337], [2.3, 4.338, 11.951], [0.828, 6.331, 12.039], [-0.586, 8.309, 12.046], [0.893, 10.192, 12.058], [3.816, 6.324, 12.067], [-0.526, 4.211, 12.086], [0.958, 2.305, 12.115], [2.319, 8.284, 12.117], [-1.946, 6.178, 12.184], [2.318, 6.286, 14.021], [-0.517, 10.279, 14.022], [0.9, 4.295, 14.034], [-1.928, 4.289, 14.043], [-1.931, 8.308, 14.06], [-0.496, 6.301, 14.07], [-3.37, 6.282, 14.082], [0.896, 8.282, 14.101], [-0.508, 2.282, 14.111], [0.895, 6.28, 16.072], [-0.517, 4.297, 16.084], [2.313, 8.292, 16.065], [-0.517, 8.296, 16.077], [-1.935, 6.288, 16.085], [0.896, 10.291, 16.085], [2.314, 4.292, 16.066], [0.898, 2.294, 16.076], [3.732, 6.274, 16.071], [-0.522, 6.297, 18.096], [-1.935, 4.287, 18.095], [0.894, 8.287, 18.089], [-1.937, 8.29, 18.092], [-3.35, 6.286, 18.094], [-0.52, 10.287, 18.091], [0.896, 4.292, 18.088], [-0.52, 2.284, 18.089], [2.31, 6.292, 18.084], [-1.931, 6.291, 20.122], [0.895, 10.281, 20.122], [-0.522, 8.284, 20.121], [0.897, 2.288, 20.088], [3.737, 6.279, 20.1], [2.316, 4.281, 20.098], [-0.524, 4.304, 20.093], [2.304, 8.294, 20.105], [0.892, 6.29, 20.105]]}, "structure_relaxed_in_r2scan": {"lattice_angstrom": [[4.248, 6.001, 0.0], [-4.248, 6.001, 0.0], [-3.038, -0.784, 36.174]], "species": ["Cr", "Cr", "Cr", "Cr", "Cr", "Cr", "Cr", "Cr", "Cr", "P", "P", "Cr", "Cr", "Cr", "Cr", "Cr", "Cr", "In", "As", "As", "As", "In", "In", "In", "In", "P", "P", "As", "As", "In", "In", "In", "P", "In", "P", "As", "As", "In", "In", "In", "P", "In", "P", "As", "As", "In", "In", "In", "P", "In", "P", "In", "As", "As", "In", "In", "In", "As", "As", "P", "Cr", "Cr", "Cr", "Cr", "Cr", "Cr", "Cr", "Cr", "P", "Cr", "Cr", "Cr", "Cr", "Cr", "Cr", "Cr", "Cr", "Cr", "Cr", "Cr", "Cr", "Cr", "Cr", "Cr", "Cr", "Cr", "Cr", "Cr", "Cr", "Cr", "Cr", "Cr", "Cr", "Cr", "Cr", "Cr", "Cr", "Cr", "Cr", "Cr", "Cr", "Cr", "Cr", "Cr", "Cr"], "cartesian_positions_angstrom": [[-1.808, 9.12, -14.203], [-0.313, 11.11, -14.1], [-3.123, 7.06, -14.136], [1.125, 9.078, -14.112], [-1.737, 5.086, -14.124], [-0.335, 7.085, -14.112], [1.101, 5.133, -14.078], [-0.31, 3.048, -14.08], [2.515, 7.099, -14.07], [-0.504, 9.168, -12.436], [-0.201, 1.152, -12.228], [-0.299, 4.962, -12.161], [-1.791, 7.105, -12.086], [-3.205, 5.028, -12.103], [1.158, 3.072, -12.072], [-1.591, 3.194, -12.053], [2.725, 5.119, -11.973], [0.992, 7.17, -11.646], [-1.651, 5.318, -10.202], [1.1, 4.706, -10.142], [-0.186, 10.646, -9.779], [-1.87, 8.318, -9.649], [2.058, 8.699, -9.473], [0.005, 5.884, -7.575], [-0.018, 0.019, -7.495], [-2.104, 7.401, -7.312], [2.085, 7.43, -7.319], [0.0, 10.502, -5.309], [0.0, 4.501, -5.309], [-2.124, 8.954, -5.309], [2.124, 8.954, -5.309], [0.0, 0.047, -3.186], [-2.124, 7.501, -3.186], [0.0, 6.048, -3.186], [2.124, 7.501, -3.186], [0.0, 10.502, -1.062], [0.0, 4.501, -1.062], [-2.124, 8.954, -1.062], [2.124, 8.954, -1.062], [0.0, 0.047, 1.062], [-2.124, 7.501, 1.062], [0.0, 6.048, 1.062], [2.124, 7.501, 1.062], [0.0, 10.502, 3.186], [0.0, 4.501, 3.186], [-2.124, 8.954, 3.186], [2.124, 8.954, 3.186], [0.0, 0.047, 5.309], [-2.124, 7.501, 5.309], [0.0, 6.048, 5.309], [2.124, 7.501, 5.309], [2.106, 3.038, 7.324], [0.083, 10.418, 7.332], [-0.11, 4.446, 7.384], [2.093, 8.673, 7.713], [0.612, 5.29, 9.713], [-0.357, 11.223, 9.726], [-1.985, 8.697, 10.111], [-0.539, 2.11, 10.23], [0.945, 8.203, 10.368], [2.296, 4.359, 11.983], [0.842, 6.343, 12.044], [-0.584, 8.316, 12.079], [0.888, 10.27, 12.064], [3.8, 6.305, 12.074], [-0.531, 4.3, 12.099], [0.942, 2.318, 12.13], [2.31, 8.313, 12.163], [-1.956, 6.229, 12.212], [2.306, 6.304, 14.047], [-0.525, 10.3, 14.031], [0.885, 4.316, 14.023], [-1.941, 4.337, 14.037], [-1.942, 8.302, 14.056], [-0.5, 6.329, 14.099], [-3.39, 6.316, 14.102], [0.886, 8.308, 14.101], [-0.52, 2.303, 14.108], [0.895, 6.298, 16.054], [-0.524, 4.313, 16.071], [2.306, 8.318, 16.05], [-0.521, 8.318, 16.078], [-1.941, 6.311, 16.087], [0.883, 10.31, 16.067], [2.303, 4.302, 16.054], [0.888, 2.319, 16.072], [3.717, 6.295, 16.062], [-0.529, 6.316, 18.068], [-1.942, 4.303, 18.07], [0.882, 8.306, 18.057], [-1.941, 8.311, 18.072], [-3.355, 6.307, 18.067], [-0.526, 10.313, 18.072], [0.888, 4.311, 18.065], [-0.526, 2.299, 18.063], [2.306, 6.31, 18.066], [-1.936, 6.307, 20.067], [0.89, 10.298, 20.081], [-0.527, 8.307, 20.068], [0.894, 2.317, 20.05], [3.729, 6.305, 20.072], [2.313, 4.303, 20.061], [-0.528, 4.32, 20.044], [2.294, 8.316, 20.068], [0.882, 6.3, 20.068]]}}, {"contact_face": "(110)", "contact_strains_percent": [0.1, -0.0], "area_angstrom2": 51.0, "formula": "As13Cr61In24P15", "electron_barrier_eV": -0.17, "hole_barrier_eV": 0.92, "interface_energy_J_per_m2": 1.32, "rough_electron_barriers_at_the_semiconductors_upper_and_lower_faces_from_the_field_in_its_middle_eV": [0.15, -0.48], "depth_of_the_deepest_atom_whose_bonding_differs_from_the_bulks_angstrom": 4.2, "k_mesh": [4, 4, 1], "largest_force_eV_per_angstrom": 0.115, "relaxation_settled": true, "thickest_mixed_layer_angstrom": 0.3, "contact_atoms": 61, "contact_atoms_over_3.6_angstrom_from_the_semiconductors": 37, "structure_from_the_learned_potential": {"lattice_angstrom": [[4.248, 6.001, 0.0], [-4.248, 6.001, 0.0], [1.54, -2.687, 40.018]], "species": ["Cr", "Cr", "Cr", "Cr", "Cr", "Cr", "Cr", "Cr", "Cr", "Cr", "Cr", "Cr", "Cr", "Cr", "As", "Cr", "Cr", "Cr", "P", "As", "P", "In", "In", "In", "In", "P", "P", "As", "As", "In", "In", "In", "P", "In", "P", "As", "As", "In", "In", "In", "P", "In", "P", "As", "As", "In", "In", "In", "P", "In", "P", "As", "As", "In", "In", "In", "In", "P", "P", "As", "In", "As", "In", "In", "In", "As", "P", "P", "Cr", "Cr", "Cr", "Cr", "Cr", "Cr", "Cr", "Cr", "P", "Cr", "Cr", "Cr", "Cr", "Cr", "Cr", "Cr", "Cr", "Cr", "Cr", "Cr", "Cr", "Cr", "Cr", "Cr", "Cr", "Cr", "Cr", "Cr", "Cr", "Cr", "Cr", "Cr", "Cr", "Cr", "Cr", "Cr", "Cr", "Cr", "Cr", "Cr", "Cr", "Cr", "Cr", "Cr", "Cr"], "cartesian_positions_angstrom": [[0.051, 2.824, -13.876], [0.479, 7.493, -13.838], [2.877, 6.813, -13.831], [-1.833, 8.167, -13.816], [-3.244, 6.122, -13.79], [1.451, 4.829, -13.789], [-0.894, 5.492, -13.785], [-2.316, 3.484, -13.782], [-0.398, 10.177, -13.762], [2.34, 8.126, -12.005], [1.915, 3.514, -11.922], [-1.322, 6.88, -11.818], [0.952, 6.208, -11.798], [-0.401, 4.051, -11.777], [0.469, 1.482, -11.743], [0.094, 8.857, -11.729], [3.295, 5.425, -11.717], [-2.75, 4.873, -11.71], [-0.929, 5.495, -10.074], [1.557, 4.846, -9.898], [0.144, 10.606, -9.801], [2.091, 8.714, -9.558], [-1.537, 8.399, -9.498], [-0.011, 11.942, -7.525], [-0.048, 5.937, -7.496], [2.112, 7.44, -7.371], [-2.161, 7.423, -7.307], [0.0, 10.502, -5.309], [0.0, 4.501, -5.309], [-2.124, 8.954, -5.309], [2.124, 8.954, -5.309], [0.0, 0.047, -3.186], [-2.124, 7.501, -3.186], [0.0, 6.048, -3.186], [2.124, 7.501, -3.186], [0.0, 10.502, -1.062], [0.0, 4.501, -1.062], [-2.124, 8.954, -1.062], [2.124, 8.954, -1.062], [0.0, 0.047, 1.062], [-2.124, 7.501, 1.062], [0.0, 6.048, 1.062], [2.124, 7.501, 1.062], [0.0, 10.502, 3.186], [0.0, 4.501, 3.186], [-2.124, 8.954, 3.186], [2.124, 8.954, 3.186], [0.0, 0.047, 5.309], [-2.124, 7.501, 5.309], [0.0, 6.048, 5.309], [2.124, 7.501, 5.309], [-0.01, 10.462, 7.399], [0.004, 4.5, 7.427], [2.133, 8.945, 7.448], [-2.141, 8.931, 7.455], [-0.003, 6.135, 9.477], [-0.013, 11.976, 9.525], [-2.17, 7.477, 9.592], [2.154, 7.5, 9.604], [0.049, 4.502, 11.53], [-2.165, 3.125, 11.622], [-0.169, 10.404, 11.625], [-2.268, 8.614, 11.973], [-3.633, 6.183, 13.534], [-0.411, 5.656, 13.802], [2.237, 4.939, 14.353], [-0.61, 8.254, 14.36], [-1.779, 3.232, 14.425], [-2.248, 4.918, 16.041], [0.732, 8.84, 16.091], [0.22, 4.02, 16.107], [-1.686, 9.399, 16.129], [-0.299, 11.483, 16.16], [-0.758, 6.821, 16.205], [-1.248, 2.094, 16.255], [1.545, 6.179, 16.256], [-3.159, 7.457, 16.323], [0.173, 10.143, 18.1], [-0.331, 5.452, 18.137], [-1.714, 3.465, 18.142], [-1.227, 8.136, 18.156], [2.054, 4.816, 18.155], [3.5, 6.789, 18.178], [1.107, 7.481, 18.182], [0.656, 2.844, 18.186], [-2.651, 6.118, 18.2], [-0.304, 11.47, 20.17], [-1.703, 9.476, 20.175], [0.645, 8.803, 20.157], [-3.124, 7.474, 20.179], [-0.769, 6.805, 20.181], [1.585, 6.136, 20.163], [-2.195, 4.807, 20.16], [0.168, 4.135, 20.156], [-1.243, 2.14, 20.18], [0.174, 10.139, 22.184], [-1.243, 8.139, 22.184], [1.122, 7.474, 22.19], [-2.66, 6.137, 22.184], [-0.3, 5.473, 22.184], [2.054, 4.8, 22.179], [-1.718, 3.468, 22.185], [0.642, 2.806, 22.186], [3.474, 6.803, 22.183], [0.64, 8.802, 24.202], [-0.755, 6.811, 24.191], [1.591, 6.137, 24.207], [-2.186, 4.808, 24.195], [0.163, 4.135, 24.192], [-1.724, 9.472, 24.198], [-1.244, 2.144, 24.212], [-3.136, 7.467, 24.205], [-0.312, 11.469, 24.18]]}, "structure_relaxed_in_r2scan": {"lattice_angstrom": [[4.248, 6.001, 0.0], [-4.248, 6.001, 0.0], [1.55, -2.701, 39.985]], "species": ["Cr", "Cr", "Cr", "Cr", "Cr", "Cr", "Cr", "Cr", "Cr", "Cr", "Cr", "Cr", "Cr", "Cr", "As", "Cr", "Cr", "Cr", "P", "As", "P", "In", "In", "In", "In", "P", "P", "As", "As", "In", "In", "In", "P", "In", "P", "As", "As", "In", "In", "In", "P", "In", "P", "As", "As", "In", "In", "In", "P", "In", "P", "As", "As", "In", "In", "In", "In", "P", "P", "As", "In", "As", "In", "In", "In", "As", "P", "P", "Cr", "Cr", "Cr", "Cr", "Cr", "Cr", "Cr", "Cr", "P", "Cr", "Cr", "Cr", "Cr", "Cr", "Cr", "Cr", "Cr", "Cr", "Cr", "Cr", "Cr", "Cr", "Cr", "Cr", "Cr", "Cr", "Cr", "Cr", "Cr", "Cr", "Cr", "Cr", "Cr", "Cr", "Cr", "Cr", "Cr", "Cr", "Cr", "Cr", "Cr", "Cr", "Cr", "Cr", "Cr"], "cartesian_positions_angstrom": [[0.036, 2.855, -13.896], [0.494, 7.509, -13.825], [2.887, 6.822, -13.816], [-1.855, 8.172, -13.81], [-3.243, 6.129, -13.817], [1.444, 4.854, -13.808], [-0.904, 5.498, -13.821], [-2.321, 3.5, -13.81], [-0.431, 10.172, -13.787], [2.363, 8.197, -12.008], [1.894, 3.527, -11.926], [-1.317, 6.865, -11.829], [0.931, 6.215, -11.826], [-0.425, 4.095, -11.783], [0.475, 1.505, -11.804], [0.127, 8.887, -11.736], [3.325, 5.446, -11.786], [-2.809, 4.918, -11.77], [-0.996, 5.475, -10.052], [1.566, 4.879, -9.919], [0.157, 10.602, -9.807], [2.076, 8.623, -9.546], [-1.541, 8.355, -9.57], [0.012, 11.94, -7.534], [-0.028, 5.932, -7.501], [2.119, 7.425, -7.345], [-2.132, 7.442, -7.328], [0.0, 10.502, -5.309], [0.0, 4.501, -5.309], [-2.124, 8.954, -5.309], [2.124, 8.954, -5.309], [0.0, 0.047, -3.186], [-2.124, 7.501, -3.186], [0.0, 6.048, -3.186], [2.124, 7.501, -3.186], [0.0, 10.502, -1.062], [0.0, 4.501, -1.062], [-2.124, 8.954, -1.062], [2.124, 8.954, -1.062], [0.0, 0.047, 1.062], [-2.124, 7.501, 1.062], [0.0, 6.048, 1.062], [2.124, 7.501, 1.062], [0.0, 10.502, 3.186], [0.0, 4.501, 3.186], [-2.124, 8.954, 3.186], [2.124, 8.954, 3.186], [0.0, 0.047, 5.309], [-2.124, 7.501, 5.309], [0.0, 6.048, 5.309], [2.124, 7.501, 5.309], [-0.015, 10.479, 7.398], [-0.001, 4.509, 7.425], [2.125, 8.952, 7.451], [-2.14, 8.938, 7.459], [-0.008, 6.134, 9.49], [0.003, 11.984, 9.542], [-2.165, 7.497, 9.577], [2.151, 7.502, 9.579], [0.044, 4.514, 11.552], [-2.191, 3.166, 11.576], [-0.209, 10.42, 11.639], [-2.305, 8.576, 12.011], [-3.564, 6.139, 13.554], [-0.41, 5.645, 13.84], [2.265, 4.995, 14.379], [-0.574, 8.3, 14.382], [-1.841, 3.221, 14.423], [-2.249, 4.918, 16.03], [0.734, 8.827, 16.165], [0.217, 4.026, 16.126], [-1.696, 9.382, 16.138], [-0.286, 11.494, 16.181], [-0.765, 6.813, 16.216], [-1.24, 2.115, 16.276], [1.524, 6.173, 16.286], [-3.16, 7.457, 16.339], [0.17, 10.146, 18.137], [-0.326, 5.438, 18.157], [-1.712, 3.465, 18.154], [-1.247, 8.129, 18.16], [2.052, 4.81, 18.161], [3.512, 6.798, 18.18], [1.106, 7.475, 18.2], [0.651, 2.844, 18.201], [-2.645, 6.106, 18.218], [-0.305, 11.461, 20.175], [-1.705, 9.469, 20.177], [0.649, 8.8, 20.152], [-3.12, 7.469, 20.192], [-0.769, 6.795, 20.18], [1.592, 6.135, 20.146], [-2.198, 4.802, 20.173], [0.176, 4.137, 20.157], [-1.242, 2.141, 20.171], [0.173, 10.136, 22.173], [-1.235, 8.136, 22.176], [1.118, 7.477, 22.168], [-2.657, 6.131, 22.169], [-0.292, 5.473, 22.167], [2.058, 4.795, 22.172], [-1.708, 3.463, 22.164], [0.645, 2.805, 22.177], [3.476, 6.796, 22.172], [0.648, 8.797, 24.173], [-0.755, 6.809, 24.158], [1.586, 6.138, 24.197], [-2.183, 4.803, 24.162], [0.172, 4.13, 24.169], [-1.71, 9.483, 24.177], [-1.25, 2.135, 24.178], [-3.13, 7.472, 24.181], [-0.31, 11.469, 24.156]]}}, {"contact_face": "(100)", "contact_strains_percent": [6.0, 0.1], "area_angstrom2": 51.0, "formula": "As14Cr55In24P16", "electron_barrier_eV": 0.03, "hole_barrier_eV": 0.72, "interface_energy_J_per_m2": 1.04, "rough_electron_barriers_at_the_semiconductors_upper_and_lower_faces_from_the_field_in_its_middle_eV": [-0.14, 0.2], "k_mesh": [4, 4, 1], "largest_force_eV_per_angstrom": 0.033, "relaxation_settled": true, "thickest_mixed_layer_angstrom": 1.3, "contact_atoms": 55, "contact_atoms_over_3.6_angstrom_from_the_semiconductors": 30, "structure_from_the_learned_potential": {"lattice_angstrom": [[0.0, 6.001, 0.0], [-8.496, 0.0, 0.0], [3.066, 1.092, 39.509]], "species": ["Cr", "Cr", "Cr", "Cr", "Cr", "Cr", "Cr", "Cr", "Cr", "Cr", "Cr", "Cr", "Cr", "Cr", "Cr", "Cr", "Cr", "Cr", "P", "P", "P", "As", "As", "In", "Cr", "In", "As", "As", "In", "In", "In", "P", "In", "P", "As", "As", "In", "In", "In", "P", "In", "P", "As", "As", "In", "In", "In", "P", "In", "P", "As", "As", "In", "In", "In", "P", "In", "P", "In", "As", "In", "As", "P", "P", "In", "In", "In", "In", "As", "As", "P", "P", "P", "Cr", "Cr", "Cr", "Cr", "Cr", "Cr", "Cr", "Cr", "Cr", "Cr", "Cr", "Cr", "Cr", "Cr", "Cr", "Cr", "Cr", "Cr", "Cr", "Cr", "Cr", "Cr", "Cr", "Cr", "Cr", "Cr", "Cr", "Cr", "Cr", "Cr", "Cr", "Cr", "Cr", "Cr", "Cr", "Cr"], "cartesian_positions_angstrom": [[-8.017, 2.83, -17.161], [-8.017, 5.83, -17.162], [-5.178, 5.832, -17.139], [-5.178, 2.828, -17.129], [-2.361, 5.829, -17.09], [-2.361, 2.824, -17.089], [-0.931, 4.349, -15.757], [-0.923, 1.307, -15.746], [-6.59, 4.341, -15.732], [-6.596, 1.327, -15.734], [-3.778, 1.32, -15.713], [-3.777, 4.335, -15.681], [-7.977, 2.83, -14.441], [-7.993, 5.848, -14.428], [-5.206, 5.806, -14.38], [-5.249, 2.823, -14.335], [-2.333, 2.735, -14.247], [-2.321, 5.863, -14.194], [-0.931, 4.217, -13.321], [-0.75, 1.391, -13.229], [-3.909, 1.315, -13.22], [-3.794, 4.273, -13.018], [-6.673, 4.424, -12.913], [-6.494, 1.456, -12.074], [-0.156, 5.685, -11.965], [-2.583, 0.518, -11.011], [-0.062, 4.561, -9.791], [-4.229, 4.658, -9.699], [-6.38, 3.004, -9.575], [-2.205, 2.965, -9.456], [-8.485, 6.015, -7.497], [-6.366, 1.514, -7.458], [-4.262, 0.028, -7.443], [-2.12, 1.466, -7.37], [-4.248, 4.501, -5.309], [-8.496, 4.501, -5.309], [-6.372, 2.953, -5.309], [-2.124, 2.953, -5.309], [-4.248, 0.047, -3.186], [-6.372, 1.5, -3.186], [-8.496, 0.047, -3.186], [-2.124, 1.5, -3.186], [-4.248, 4.501, -1.062], [-8.496, 4.501, -1.062], [-6.372, 2.953, -1.062], [-2.124, 2.953, -1.062], [-4.248, 0.047, 1.062], [-6.372, 1.5, 1.062], [-8.496, 0.047, 1.062], [-2.124, 1.5, 1.062], [-4.248, 4.501, 3.186], [-8.496, 4.501, 3.186], [-6.372, 2.953, 3.186], [-2.124, 2.953, 3.186], [-4.248, 0.047, 5.309], [-6.372, 1.5, 5.309], [-8.496, 0.047, 5.309], [-2.124, 1.5, 5.309], [-2.136, 3.022, 7.312], [-8.468, 4.51, 7.434], [-6.376, 2.923, 7.468], [-4.276, 4.537, 7.542], [-2.137, 1.582, 9.409], [-6.452, 1.405, 9.616], [-0.164, 5.937, 9.678], [-4.198, 0.093, 9.71], [-1.643, 3.655, 10.84], [-6.356, 2.461, 11.941], [-3.598, 5.424, 12.435], [-6.379, 5.461, 12.548], [-0.629, 5.449, 12.898], [-0.587, 2.398, 12.897], [-3.625, 2.396, 12.907], [-2.128, 3.922, 13.806], [-2.131, 0.891, 13.82], [-4.951, 3.943, 13.931], [-7.753, 3.937, 13.976], [-4.96, 0.893, 13.996], [-7.751, 0.92, 14.017], [-3.529, 5.413, 15.301], [-6.342, 5.414, 15.319], [-6.361, 2.411, 15.336], [-3.543, 2.426, 15.327], [-0.694, 2.432, 15.338], [-0.692, 5.414, 15.354], [-2.116, 0.929, 16.69], [-2.117, 3.916, 16.692], [-4.945, 3.916, 16.726], [-7.782, 3.919, 16.746], [-4.946, 0.922, 16.743], [-7.781, 0.92, 16.756], [-0.703, 2.418, 18.14], [-6.366, 2.419, 18.143], [-3.53, 2.418, 18.127], [-0.702, 5.42, 18.142], [-6.364, 5.42, 18.14], [-3.531, 5.42, 18.122], [-2.115, 0.919, 19.542], [-7.784, 0.918, 19.573], [-4.949, 0.919, 19.548], [-2.116, 3.92, 19.542], [-7.783, 3.92, 19.572], [-4.95, 3.92, 19.545], [-3.531, 5.42, 20.962], [-0.701, 5.418, 20.993], [-6.369, 5.418, 20.972], [-3.532, 2.42, 20.961], [-0.703, 2.419, 20.983], [-6.368, 2.422, 20.974]]}, "structure_relaxed_in_r2scan": {"lattice_angstrom": [[0.0, 6.001, 0.0], [-8.496, 0.0, 0.0], [3.102, 1.144, 39.344]], "species": ["Cr", "Cr", "Cr", "Cr", "Cr", "Cr", "Cr", "Cr", "Cr", "Cr", "Cr", "Cr", "Cr", "Cr", "Cr", "Cr", "Cr", "Cr", "P", "P", "P", "As", "As", "In", "Cr", "In", "As", "As", "In", "In", "In", "P", "In", "P", "As", "As", "In", "In", "In", "P", "In", "P", "As", "As", "In", "In", "In", "P", "In", "P", "As", "As", "In", "In", "In", "P", "In", "P", "In", "As", "In", "As", "P", "P", "In", "In", "In", "In", "As", "As", "P", "P", "P", "Cr", "Cr", "Cr", "Cr", "Cr", "Cr", "Cr", "Cr", "Cr", "Cr", "Cr", "Cr", "Cr", "Cr", "Cr", "Cr", "Cr", "Cr", "Cr", "Cr", "Cr", "Cr", "Cr", "Cr", "Cr", "Cr", "Cr", "Cr", "Cr", "Cr", "Cr", "Cr", "Cr", "Cr", "Cr", "Cr"], "cartesian_positions_angstrom": [[-8.018, 2.815, -17.16], [-8.024, 5.812, -17.149], [-5.189, 5.816, -17.116], [-5.183, 2.818, -17.123], [-2.367, 5.823, -17.086], [-2.362, 2.82, -17.084], [-0.945, 4.335, -15.758], [-0.948, 1.295, -15.734], [-6.604, 4.326, -15.722], [-6.602, 1.315, -15.745], [-3.786, 1.299, -15.716], [-3.787, 4.329, -15.666], [-8.016, 2.829, -14.489], [-8.005, 5.856, -14.434], [-5.209, 5.803, -14.359], [-5.221, 2.824, -14.395], [-2.343, 2.759, -14.283], [-2.312, 5.841, -14.209], [-0.931, 4.18, -13.272], [-0.754, 1.412, -13.217], [-3.893, 1.323, -13.221], [-3.785, 4.27, -12.971], [-6.719, 4.358, -12.97], [-6.54, 1.478, -12.197], [-0.171, 5.691, -11.931], [-2.598, 0.494, -10.988], [-0.055, 4.546, -9.744], [-4.221, 4.631, -9.684], [-6.393, 2.974, -9.642], [-2.186, 2.96, -9.434], [-8.479, 6.018, -7.497], [-6.372, 1.53, -7.472], [-4.273, 0.026, -7.45], [-2.12, 1.455, -7.355], [-4.248, 4.501, -5.309], [-8.496, 4.501, -5.309], [-6.372, 2.953, -5.309], [-2.124, 2.953, -5.309], [-4.248, 0.047, -3.186], [-6.372, 1.5, -3.186], [-8.496, 0.047, -3.186], [-2.124, 1.5, -3.186], [-4.248, 4.501, -1.062], [-8.496, 4.501, -1.062], [-6.372, 2.953, -1.062], [-2.124, 2.953, -1.062], [-4.248, 0.047, 1.062], [-6.372, 1.5, 1.062], [-8.496, 0.047, 1.062], [-2.124, 1.5, 1.062], [-4.248, 4.501, 3.186], [-8.496, 4.501, 3.186], [-6.372, 2.953, 3.186], [-2.124, 2.953, 3.186], [-4.248, 0.047, 5.309], [-6.372, 1.5, 5.309], [-8.496, 0.047, 5.309], [-2.124, 1.5, 5.309], [-2.109, 3.036, 7.31], [-8.469, 4.55, 7.487], [-6.419, 2.909, 7.488], [-4.301, 4.497, 7.5], [-2.133, 1.461, 9.308], [-6.489, 1.45, 9.656], [-0.166, 5.872, 9.84], [-4.267, 0.107, 9.623], [-1.934, 3.505, 10.812], [-6.342, 2.471, 12.016], [-3.559, 5.486, 12.414], [-6.347, 5.461, 12.472], [-0.61, 5.498, 12.726], [-0.509, 2.435, 12.803], [-3.617, 2.449, 12.803], [-2.078, 3.99, 13.745], [-2.075, 0.944, 13.773], [-4.903, 4.003, 13.928], [-7.756, 4.007, 13.941], [-4.919, 0.939, 13.981], [-7.733, 0.937, 13.998], [-3.495, 5.454, 15.238], [-6.322, 5.476, 15.261], [-6.327, 2.466, 15.272], [-3.499, 2.462, 15.263], [-0.671, 2.464, 15.273], [-0.666, 5.454, 15.271], [-2.085, 0.973, 16.63], [-2.082, 3.964, 16.625], [-4.911, 3.963, 16.656], [-7.743, 3.966, 16.676], [-4.92, 0.969, 16.676], [-7.756, 0.967, 16.689], [-0.675, 2.46, 18.04], [-6.331, 2.462, 18.053], [-3.493, 2.456, 18.029], [-0.672, 5.462, 18.049], [-6.333, 5.462, 18.042], [-3.499, 5.458, 18.029], [-2.081, 0.963, 19.433], [-7.748, 0.958, 19.46], [-4.915, 0.961, 19.434], [-2.084, 3.963, 19.43], [-7.753, 3.958, 19.46], [-4.918, 3.965, 19.424], [-3.498, 5.463, 20.834], [-0.666, 5.455, 20.868], [-6.338, 5.457, 20.828], [-3.501, 2.462, 20.822], [-0.672, 2.456, 20.848], [-6.343, 2.46, 20.848]]}}], "notes_on_the_results": {"notes": ["in cells 1, 2 and 3 the two interfaces together are rich in the semiconductor's anions, as the search could choose among a face's endings and add atoms; a real contact with fewer to draw on could have another barrier", "at electron barriers under 0.10 eV the Fermi level is inside r²SCAN's own conduction band, whose electrons may hold the barrier up", "the search could add or remove atoms at the chemical potentials given, as if from a reservoir, and the interface energy includes what that gained; had the two crystals been their only source, with pure elements left over or the alloy's proportions shifted, the same cells would give 1.50 J/m², or less if those elements reacted in turn"]}, "run_times": ["structure search with the learned potential PET-MAD, 3 runs (105 to 113 atoms): 566 to 591 s each on 16 vCPUs (AMD EPYC).", "r²SCAN relaxation in our DFT code, 3 runs (105 to 113 atoms): 164 to 345 s each on 16 vCPUs (AMD EPYC, Intel Xeon).", "r²SCAN single point in our DFT code (105 atoms): 559 s on 16 vCPUs (AMD EPYC).", "r²SCAN single point in our DFT code, 2 runs (109 to 113 atoms): 179 to 214 s each on 16 vCPUs (AMD EPYC)."]}